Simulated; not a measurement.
{"formula": "YIn", "space_group": "Pnma", "property": "Bader charges", "method": {"name": "r²SCAN, with Bader's analysis of the density", "program": "our DFT code", "known_error": "In our tests on over 100 crystals, our DFT code's and VASP's mean charges of an element differed by 0.01 e in the median, and by about 0.3 e at most, in perchlorates, where our DFT code's match a calculation with all the electrons."}, "notes": ["A Bader charge is not an oxidation state: in a salt it's usually smaller, and in an alloy it also counts how the atoms share the space.", "Our own script averages the atoms' charges, and gives any maximum of the density on a bond between two like atoms of a non-metal or metalloid to those atoms.", "Electrons between the atoms, as in an electride, count as an atom's unless the density has a maximum there."], "caution": "The crystal's structure or ground state is in some doubt; see the notes after the results.", "structure": {"cell": {"a": 6.829, "b": 4.946, "c": 6.401}, "sites": [["Y", "4c", 0.1375, 0.25, 0.1301], ["In", "4c", 0.0861, 0.25, 0.6259]], "relaxed_in": "r²SCAN", "starting_structure": "a calculated one from the Alexandria database"}, "values": {"mean_charges_e": {"Y": 1.41, "In": -1.41}, "mean_basin_volumes_Å3": {"Y": 19.0, "In": 35.1}}, "ground_state": {"method": "r²SCAN", "program": "our DFT code", "energy_above_hull_meV_per_atom": 37, "magnetic_order": "none"}, "notes_on_the_results": {"notes": ["The remaining notes are on the crystal's structure and ground state.", "Started from a learned potential's guess instead, DFT relaxes the crystal into another form, with space group Pnma and 28.20 Å³ per atom, which is 29 meV per atom lower.", "The crystal lies 37 meV per atom above another structure of this formula, one built by analogy with a form of YAl, in space group Cmcm.", "Another structure of this formula, a measured one (COD 1539397) in space group Pm-3m, lies 20 meV per atom below the crystal."]}, "run_times": {"this_property": ["Our DFT code, r²SCAN single point with Bader charges (8 atoms, 420 k-points): 28 s on 4 vCPUs (Intel Xeon)."]}}